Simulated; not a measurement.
{"formula": "PbCu2O2", "space_group": "C2/c", "property": "relaxed structure and ground state", "method": {"name": "SCAN", "program": "VASP 6.6.1", "in_general": "The crystal is relaxed with density functional theory in VASP, a plane-wave PAW code, using SCAN, a meta-GGA functional, with spin. DFT starts from a learned potential's guess (PET-MAD or PET-OMat) where that lies near the starting structure, and from the starting structure too where the guess goes far. A few collinear magnetic orders are tried wherever a moment survives, and the relaxation keeps the starting symmetry unless such an order lowers it. All this is at 0 K, for perfectly ordered crystals, without zero-point energy, spin–orbit coupling, a Hubbard U or long-range dispersion forces. VASP gives the energies, forces and stresses, and our own optimiser moves the atoms and the cell, with the stress corrected for the finite cutoff.", "caveats": ["Spin–orbit coupling, which is left out, may narrow or close this gap. In our tests on 186 insulators with lead, pooled over methods from PBE and r²SCAN to hybrids and G₀W₀, it took 0.3 eV off the gap in the median, and up to 1.4."]}, "structure": {"cell": {"a": 8.106, "b": 8.287, "c": 6.027, "beta": 132.65}, "sites": [["Pb", "4e", 0, 0.3793, 0.25], ["Cu", "4a", 0, 0, 0], ["Cu", "4c", 0.25, 0.25, 0], ["O", "8f", 0.1722, 0.1805, 0.2079]], "relaxed_in": "SCAN", "starting_structure": "a measured one from the Crystallography Open Database", "before_relaxation": {"space_group": "C2/c", "cell": {"a": 8.222, "b": 8.289, "c": 6.015, "beta": 132.62}, "sites": [["Pb", "4e", 0, 0.3725, 0.25], ["Cu", "4a", 0, 0, 0], ["Cu", "4c", 0.25, 0.25, 0], ["O", "8f", 0.1708, 0.1833, 0.2101]]}}, "values": {"volume_Å3_per_atom": 14.89, "density_g_per_cm3": 8.17, "formation_energy_eV_per_atom": -0.751, "band_gap_eV": 0.7, "least_direct_gap_eV": 0.84, "magnetic_order": "none"}, "measured": ["Measured at an unlisted temperature: a = 8.222 Å, b = 8.289 Å, c = 6.015 Å and β = 132.62° (Szillat and Teske, Zeitschrift für anorganische und allgemeine Chemie 620, 1307, 1994; COD 1535315). The relaxed volume is 1.3% smaller. In the measured cell, the relaxed fractional coordinates put every atom within 0.06 Å of its measured place."], "notes_on_the_results": {"notes": ["Relaxed PbCu₂O₂: space group C2/c, 10 atoms in the primitive cell, 14.89 Å³ per atom, 8.17 g/cm³", "Neighbours: Pb has 4 O (2 at 2.28 and 2 at 2.49 Å) [PbO₄, all to one side, with angles of 79, 84, 88 and 157°]. Cu1 has 2 O at 1.84 Å (180° apart) and 2 Cu at 2.90 Å. Cu2 has 2 O at 1.84 Å (180° apart) and 2 Cu at 2.90 Å. O has 2 Cu at 1.84 Å (104° apart) and 2 Pb at 2.28 and 2.49 Å. The shortest Pb–Cu distance is 3.38 Å and Pb–Pb 3.62 Å.", "Formation energy: −0.751 eV per atom, from fcc Pb (space group Fm-3m), fcc Cu (space group Fm-3m) and O₂ molecules.", "Magnetism: no moments survive from a start with parallel spins.", "Band gap (SCAN): 0.70 eV, indirect, from the zone-boundary point k = (0.5, 0.5, −0.5) to the zone-boundary point k = (0, 1, 0). The least direct gap is 0.84 eV, at the zone-boundary point k = (0, 1, 0). Spin–orbit coupling, which is left out, may narrow or close this gap. In our tests on 186 insulators with lead, pooled over methods from PBE and r²SCAN to hybrids and G₀W₀, it took 0.3 eV off the gap in the median, and up to 1.4. Here k is in the reciprocal axes of the conventional cell."]}, "run_times": {"this_calculation": ["VASP, SCAN single point (10 atoms, 32 k-points, spin-polarised, light settings): 5.0 min on 4 vCPUs (Intel Xeon).", "VASP, SCAN single point, 2 runs (10 atoms): 3.1 min (128 k-points) and 3.1 min (5×5×5 k-mesh) on 16 vCPUs (Intel Xeon).", "The learned potential PET-OMat, finite-difference Hessian to precondition DFT's relaxation (10 atoms): 9 s on 4 vCPUs (AMD EPYC).", "VASP, SCAN relaxation (10 atoms, 4×4×4 k-mesh, 4 steps): 7.9 min on 16 vCPUs (AMD EPYC).", "VASP, SCAN single point with band energies (10 atoms, 5×5×5 k-mesh, bands at 329 k-points): 15 min on 16 vCPUs (AMD EPYC).", "Together these used 8.2 vCPU-hours."]}}